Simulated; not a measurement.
{"material": "amorphous Ti₀.₇Hf₀.₃O₂ on GaN", "family": "amorphous insulators on GaN and silicon carbide", "design": {"channel": "GaN", "host": "Ti", "guest": "Hf", "share": 0.3, "nitrogen": 0}, "what": "one periodic stack of amorphous Ti₀.₇Hf₀.₃O₂ and GaN(0001), with two interfaces", "formula": "Ga120Hf11Ti25H18N120O81", "method": "Quenched from the melt with the learned potential PET-MAD, and partly relaxed in r²SCAN with the channel's inner planes held. The barriers use this stack's line-up, HSE06 edges for the channel, and dielectric-dependent PBE0 edges for the vibrating glass. The channel is two mirrored halves, whose backs are capped with hydrogen and face each other across a gap.", "check_against_measurements": {"summary": "Barriers for holes were compared with 18 photoemission values from three groups, mostly of simple oxides on GaN. A change of insulator within one group's values was 0.63 eV off, against 1.03 eV for predicting no change, but among the metal oxides alone it was hardly better than predicting no change. Barriers for electrons failed the same check (1.6 eV off, no better than no change), and oxynitrides, the interface's own dipole and the other properties are unchecked.", "properties": {"barrier for holes": {"bar": "missed, with an error in a change of 0.63 eV, where 0.5 was allowed and predicting no change gives 1.03", "least_change_taken_as_resolved": "0.65 eV"}}, "failed": {"barrier for electrons": "an error in a change of 1.63 eV, against a bar of 0.50 and 1.60 for predicting no change"}}, "known_limit": "Against 12 measured cases on GaN and SiC, ten of this method's conduction edges were within about 0.8 eV, as often high as low. MgO's was about 3 eV too low, and that of an oxide of Al and Ti 1.5 eV too high. So a change in the barrier for electrons between insulators was no better than predicting none.", "caveats": ["By our own rule, a cell is partly crystallised if its cations' strongest Bragg peak is over half a perfect crystal's. Glassy ones have 0.15 to 0.4 of it, and some lie between.", "The hybrid's gaps of these glasses can miss those of real films by about 2 eV either way. Silica's is 9.9 eV against a measured 8.9 (Afanas'ev and Stesmans, 2000), and MgO's barriers on GaN are 2.3 eV for holes and 0.1 for electrons, against a measured 1.2 and 2.8 (Supardan and colleagues, 2019)."], "against_photoemission": "This very pair wasn't compared. In the check's TiO₂ on GaN, the insulator's conduction edge over the channel's valence edge is 0.53 eV above one group's measured value, and the barrier for holes is 0.34 eV above one group's measured value. This design may miss by another amount.", "quench_ps": 13.8, "partly_crystallised": false, "strongest_bragg_peak_of_the_cations": 0.218, "barriers_ev": {"electrons": 0.89, "holes": 0.872}, "r2scan_gap_at_one_k_point_ev": 2.407, "largest_force_left_ev_angstrom": 0.066, "structure_from_learned_potential": {"lattice_angstrom": [[9.567, 5.524, 0.0], [-9.567, 5.524, 0.0], [0.0, 0.0, 46.254]], "sites_fractional": [["Ga", 0.9981, 0.504, 0.6046], ["Ga", 0.1617, 0.8319, 0.6081], ["Ga", 0.995, 0.0018, 0.6088], ["Ga", 0.1652, 0.3362, 0.6051], ["Ga", 0.3327, 0.6674, 0.6038], ["Ga", 0.3292, 0.1689, 0.608], ["Ga", 0.5029, 0.5039, 0.6054], ["Ga", 0.6686, 0.8381, 0.6057], ["Ga", 0.4967, 0.0026, 0.6037], ["Ga", 0.6597, 0.3269, 0.6102], ["Ga", 0.8308, 0.6673, 0.6087], ["Ga", 0.8329, 0.17, 0.6053], ["N", 0.1659, 0.6689, 0.5918], ["N", 0.3267, 0.0012, 0.5935], ["N", 0.1612, 0.1663, 0.5933], ["N", 0.3337, 0.4994, 0.5919], ["N", 0.5011, 0.8365, 0.5911], ["N", 0.4989, 0.333, 0.5934], ["N", 0.6682, 0.6708, 0.593], ["N", 0.8333, 0.0042, 0.5923], ["N", 0.6664, 0.1689, 0.5925], ["N", 0.8254, 0.4972, 0.594], ["N", 0.9953, 0.8354, 0.594], ["N", 0.9996, 0.3368, 0.592], ["Ga", 0.1666, 0.6675, 0.55], ["Ga", 0.3313, 1.0, 0.5508], ["Ga", 0.1656, 0.1658, 0.5509], ["Ga", 0.3336, 0.4996, 0.5499], ["Ga", 0.5009, 0.834, 0.5497], ["Ga", 0.5003, 0.3326, 0.5511], ["Ga", 0.6676, 0.6674, 0.5506], ["Ga", 0.8339, 0.0005, 0.5504], ["Ga", 0.6671, 0.1679, 0.5503], ["Ga", 0.8309, 0.4992, 0.5513], ["Ga", 0.999, 0.8337, 0.5515], ["Ga", 0.0001, 0.3337, 0.55], ["N", 0.0, 0.5, 0.5366], ["N", 0.1667, 0.8333, 0.5366], ["N", 0.0, 0.0, 0.5366], ["N", 0.1667, 0.3333, 0.5366], ["N", 0.3333, 0.6667, 0.5366], ["N", 0.3333, 0.1667, 0.5366], ["N", 0.5, 0.5, 0.5366], ["N", 0.6667, 0.8333, 0.5366], ["N", 0.5, 0.0, 0.5366], ["N", 0.6667, 0.3333, 0.5366], ["N", 0.8333, 0.6667, 0.5366], ["N", 0.8333, 0.1667, 0.5366], ["Ga", 0.0, 0.5, 0.4943], ["Ga", 0.1667, 0.8333, 0.4943], ["Ga", 0.0, 0.0, 0.4943], ["Ga", 0.1667, 0.3333, 0.4943], ["Ga", 0.3333, 0.6667, 0.4943], ["Ga", 0.3333, 0.1667, 0.4943], ["Ga", 0.5, 0.5, 0.4943], ["Ga", 0.6667, 0.8333, 0.4943], ["Ga", 0.5, 0.0, 0.4943], ["Ga", 0.6667, 0.3333, 0.4943], ["Ga", 0.8333, 0.6667, 0.4943], ["Ga", 0.8333, 0.1667, 0.4943], ["N", 0.1667, 0.6667, 0.4805], ["N", 0.3333, 1.0, 0.4805], ["N", 0.1667, 0.1667, 0.4805], ["N", 0.3333, 0.5, 0.4805], ["N", 0.5, 0.8333, 0.4805], ["N", 0.5, 0.3333, 0.4805], ["N", 0.6667, 0.6667, 0.4805], ["N", 0.8333, 1.0, 0.4805], ["N", 0.6667, 0.1667, 0.4805], ["N", 0.8333, 0.5, 0.4805], ["N", 0.0, 0.8333, 0.4805], ["N", 1.0, 0.3333, 0.4805], ["Ga", 0.1667, 0.6667, 0.4382], ["Ga", 0.3333, 1.0, 0.4382], ["Ga", 0.1667, 0.1667, 0.4382], ["Ga", 0.3333, 0.5, 0.4382], ["Ga", 0.5, 0.8333, 0.4382], ["Ga", 0.5, 0.3333, 0.4382], ["Ga", 0.6667, 0.6667, 0.4382], ["Ga", 0.8333, 1.0, 0.4382], ["Ga", 0.6667, 0.1667, 0.4382], ["Ga", 0.8333, 0.5, 0.4382], ["Ga", 0.0, 0.8333, 0.4382], ["Ga", 1.0, 0.3333, 0.4382], ["N", 0.0, 0.5, 0.4243], ["N", 0.1667, 0.8333, 0.4243], ["N", 0.0, 0.0, 0.4243], ["N", 0.1667, 0.3333, 0.4243], ["N", 0.3333, 0.6667, 0.4243], ["N", 0.3333, 0.1667, 0.4243], ["N", 0.5, 0.5, 0.4243], ["N", 0.6667, 0.8333, 0.4243], ["N", 0.5, 0.0, 0.4243], ["N", 0.6667, 0.3333, 0.4243], ["N", 0.8333, 0.6667, 0.4243], ["N", 0.8333, 0.1667, 0.4243], ["Ga", 0.0, 0.5, 0.382], ["Ga", 0.1667, 0.8333, 0.382], ["Ga", 0.0, 0.0, 0.382], ["Ga", 0.1667, 0.3333, 0.382], ["Ga", 0.3333, 0.6667, 0.382], ["Ga", 0.3333, 0.1667, 0.382], ["Ga", 0.5, 0.5, 0.382], ["Ga", 0.6667, 0.8333, 0.382], ["Ga", 0.5, 0.0, 0.382], ["Ga", 0.6667, 0.3333, 0.382], ["Ga", 0.8333, 0.6667, 0.382], ["Ga", 0.8333, 0.1667, 0.382], ["N", 0.1667, 0.6667, 0.3682], ["N", 0.3333, 1.0, 0.3682], ["N", 0.1667, 0.1667, 0.3682], ["N", 0.3333, 0.5, 0.3682], ["N", 0.5, 0.8333, 0.3682], ["N", 0.5, 0.3333, 0.3682], ["N", 0.6667, 0.6667, 0.3682], ["N", 0.8333, 1.0, 0.3682], ["N", 0.6667, 0.1667, 0.3682], ["N", 0.8333, 0.5, 0.3682], ["N", 0.0, 0.8333, 0.3682], ["N", 1.0, 0.3333, 0.3682], ["H", 0.3333, 1.0, 0.3461], ["H", 0.1667, 0.1667, 0.3461], ["H", 0.3333, 0.5, 0.3461], ["H", 0.5, 0.8333, 0.3461], ["H", 0.6667, 0.6667, 0.3461], ["H", 0.6667, 0.1667, 0.3461], ["H", 0.8333, 0.5, 0.3461], ["H", 0.0, 0.8333, 0.3461], ["H", 1.0, 0.3333, 0.3461], ["Ga", 0.0009, 0.502, 0.0002], ["Ga", 0.1673, 0.8338, 0.9998], ["Ga", 0.0005, 0.0046, 0.9989], ["Ga", 0.1643, 0.3339, 0.9993], ["Ga", 0.3343, 0.6671, 0.9999], ["Ga", 0.3329, 0.1657, 0.0006], ["Ga", 0.5029, 0.5023, 0.0024], ["Ga", 0.6695, 0.8354, 0.9992], ["Ga", 0.4998, 0.0001, 0.0016], ["Ga", 0.6646, 0.3339, 0.0004], ["Ga", 0.8322, 0.6703, 0.0013], ["Ga", 0.8297, 0.1667, 0.9994], ["N", 0.1675, 0.6683, 0.0142], ["N", 0.3317, 0.9985, 0.0145], ["N", 0.1669, 0.169, 0.0131], ["N", 0.3326, 0.4982, 0.0137], ["N", 0.5018, 0.8334, 0.0133], ["N", 0.4981, 0.3312, 0.0144], ["N", 0.6685, 0.671, 0.0153], ["N", 0.8349, 0.0038, 0.0137], ["N", 0.6654, 0.1685, 0.0145], ["N", 0.8325, 0.5015, 0.0133], ["N", 0.0018, 0.8382, 0.0133], ["N", 0.9974, 0.3338, 0.0134], ["Ga", 0.167, 0.6672, 0.0561], ["Ga", 0.3329, 0.9995, 0.0564], ["Ga", 0.1665, 0.1669, 0.0557], ["Ga", 0.3328, 0.4995, 0.056], ["Ga", 0.5006, 0.833, 0.0558], ["Ga", 0.4998, 0.3325, 0.0564], ["Ga", 0.6673, 0.6679, 0.0568], ["Ga", 0.8336, 0.0005, 0.0557], ["Ga", 0.667, 0.1671, 0.0563], ["Ga", 0.8334, 0.5001, 0.056], ["Ga", 0.0008, 0.8347, 0.0558], ["Ga", 0.9995, 0.3331, 0.0558], ["N", 0.0, 0.5, 0.07], ["N", 0.1667, 0.8333, 0.07], ["N", 0.0, 0.0, 0.07], ["N", 0.1667, 0.3333, 0.07], ["N", 0.3333, 0.6667, 0.07], ["N", 0.3333, 0.1667, 0.07], ["N", 0.5, 0.5, 0.07], ["N", 0.6667, 0.8333, 0.07], ["N", 0.5, 0.0, 0.07], ["N", 0.6667, 0.3333, 0.07], ["N", 0.8333, 0.6667, 0.07], ["N", 0.8333, 0.1667, 0.07], ["Ga", 0.0, 0.5, 0.1123], ["Ga", 0.1667, 0.8333, 0.1123], ["Ga", 0.0, 0.0, 0.1123], ["Ga", 0.1667, 0.3333, 0.1123], ["Ga", 0.3333, 0.6667, 0.1123], ["Ga", 0.3333, 0.1667, 0.1123], ["Ga", 0.5, 0.5, 0.1123], ["Ga", 0.6667, 0.8333, 0.1123], ["Ga", 0.5, 0.0, 0.1123], ["Ga", 0.6667, 0.3333, 0.1123], ["Ga", 0.8333, 0.6667, 0.1123], ["Ga", 0.8333, 0.1667, 0.1123], ["N", 0.1667, 0.6667, 0.1261], ["N", 0.3333, 1.0, 0.1261], ["N", 0.1667, 0.1667, 0.1261], ["N", 0.3333, 0.5, 0.1261], ["N", 0.5, 0.8333, 0.1261], ["N", 0.5, 0.3333, 0.1261], ["N", 0.6667, 0.6667, 0.1261], ["N", 0.8333, 1.0, 0.1261], ["N", 0.6667, 0.1667, 0.1261], ["N", 0.8333, 0.5, 0.1261], ["N", 0.0, 0.8333, 0.1261], ["N", 1.0, 0.3333, 0.1261], ["Ga", 0.1667, 0.6667, 0.1685], ["Ga", 0.3333, 1.0, 0.1685], ["Ga", 0.1667, 0.1667, 0.1685], ["Ga", 0.3333, 0.5, 0.1685], ["Ga", 0.5, 0.8333, 0.1685], ["Ga", 0.5, 0.3333, 0.1685], ["Ga", 0.6667, 0.6667, 0.1685], ["Ga", 0.8333, 1.0, 0.1685], ["Ga", 0.6667, 0.1667, 0.1685], ["Ga", 0.8333, 0.5, 0.1685], ["Ga", 0.0, 0.8333, 0.1685], ["Ga", 1.0, 0.3333, 0.1685], ["N", 0.0, 0.5, 0.1823], ["N", 0.1667, 0.8333, 0.1823], ["N", 0.0, 0.0, 0.1823], ["N", 0.1667, 0.3333, 0.1823], ["N", 0.3333, 0.6667, 0.1823], ["N", 0.3333, 0.1667, 0.1823], ["N", 0.5, 0.5, 0.1823], ["N", 0.6667, 0.8333, 0.1823], ["N", 0.5, 0.0, 0.1823], ["N", 0.6667, 0.3333, 0.1823], ["N", 0.8333, 0.6667, 0.1823], ["N", 0.8333, 0.1667, 0.1823], ["Ga", 0.0, 0.5, 0.2246], ["Ga", 0.1667, 0.8333, 0.2246], ["Ga", 0.0, 0.0, 0.2246], ["Ga", 0.1667, 0.3333, 0.2246], ["Ga", 0.3333, 0.6667, 0.2246], ["Ga", 0.3333, 0.1667, 0.2246], ["Ga", 0.5, 0.5, 0.2246], ["Ga", 0.6667, 0.8333, 0.2246], ["Ga", 0.5, 0.0, 0.2246], ["Ga", 0.6667, 0.3333, 0.2246], ["Ga", 0.8333, 0.6667, 0.2246], ["Ga", 0.8333, 0.1667, 0.2246], ["N", 0.1667, 0.6667, 0.2384], ["N", 0.3333, 1.0, 0.2384], ["N", 0.1667, 0.1667, 0.2384], ["N", 0.3333, 0.5, 0.2384], ["N", 0.5, 0.8333, 0.2384], ["N", 0.5, 0.3333, 0.2384], ["N", 0.6667, 0.6667, 0.2384], ["N", 0.8333, 1.0, 0.2384], ["N", 0.6667, 0.1667, 0.2384], ["N", 0.8333, 0.5, 0.2384], ["N", 0.0, 0.8333, 0.2384], ["N", 1.0, 0.3333, 0.2384], ["H", 0.3333, 1.0, 0.2605], ["H", 0.1667, 0.1667, 0.2605], ["H", 0.3333, 0.5, 0.2605], ["H", 0.5, 0.8333, 0.2605], ["H", 0.6667, 0.6667, 0.2605], ["H", 0.6667, 0.1667, 0.2605], ["H", 0.8333, 0.5, 0.2605], ["H", 0.0, 0.8333, 0.2605], ["H", 1.0, 0.3333, 0.2605], ["Ti", 0.1372, 0.7889, 0.8861], ["O", 0.8064, 0.5565, 0.698], ["O", 0.9893, 0.7885, 0.912], ["O", 0.4922, 0.9921, 0.6436], ["Hf", 0.7315, 0.004, 0.8702], ["Ti", 0.3189, 0.6581, 0.7738], ["O", 0.2486, 0.9623, 0.9028], ["O", 0.664, 0.3289, 0.9591], ["Ti", 0.5297, 0.0477, 0.7746], ["O", 0.1712, 0.3665, 0.6464], ["O", 0.0414, 0.0194, 0.8383], ["O", 0.228, 0.6502, 0.8066], ["O", 0.4119, 0.7917, 0.6942], ["O", 0.9973, 0.8589, 0.7409], ["Hf", 0.1777, 0.5135, 0.9357], ["O", 0.2126, 0.3251, 0.8589], ["O", 0.3117, 0.1958, 0.6466], ["O", 0.1304, 0.7702, 0.7062], ["O", 0.9619, 0.0123, 0.6481], ["Ti", 0.6622, 0.1768, 0.9407], ["O", 0.7022, 0.8368, 0.9607], ["O", 0.8801, 0.0198, 0.9088], ["O", 0.4545, 0.6784, 0.7388], ["O", 0.9201, 0.5677, 0.7494], ["O", 0.6941, 0.3968, 0.8645], ["O", 0.3797, 0.9355, 0.794], ["O", 0.9121, 0.3183, 0.7441], ["Hf", 0.6107, 0.8605, 0.7192], ["O", 0.121, 0.7913, 0.6458], ["Hf", 0.0873, 0.3214, 0.7345], ["Ti", 0.0494, 0.3335, 0.869], ["O", 0.8319, 0.5117, 0.9179], ["O", 0.8603, 0.8828, 0.7877], ["O", 0.5588, 0.5094, 0.9651], ["Ti", 0.338, 0.0096, 0.9415], ["O", 0.0649, 0.7951, 0.7939], ["O", 0.8601, 0.1975, 0.6459], ["Ti", 0.0389, 0.1712, 0.9308], ["O", 0.3861, 0.2336, 0.8686], ["O", 0.3377, 0.5175, 0.9093], ["O", 0.0451, 0.328, 0.909], ["O", 0.0218, 0.5271, 0.9602], ["O", 0.7198, 0.9157, 0.7547], ["Ti", 0.5017, 0.8447, 0.6577], ["Hf", 0.2324, 0.1691, 0.8358], ["Hf", 0.3434, 0.359, 0.6668], ["O", 0.1718, 0.8341, 0.9588], ["O", 0.6256, 0.2761, 0.6491], ["Hf", 0.937, 0.8323, 0.8221], ["O", 0.6568, 0.0131, 0.686], ["O", 0.8193, 0.6474, 0.6489], ["O", 0.908, 0.1799, 0.8576], ["O", 0.8575, 0.6858, 0.9608], ["O", 0.0006, 0.4689, 0.6961], ["O", 0.1283, 0.6516, 0.9118], ["Ti", 0.5253, 0.6458, 0.8989], ["O", 0.2204, 0.476, 0.7606], ["Ti", 0.9102, 0.9556, 0.748], ["Ti", 0.0082, 0.3489, 0.6642], ["Ti", 0.5844, 0.1484, 0.6785], ["O", 0.5023, 0.7479, 0.7926], ["Ti", 0.344, 0.3421, 0.8928], ["O", 0.6751, 0.8664, 0.6459], ["O", 0.6126, 0.676, 0.7003], ["O", 0.3007, 0.0306, 0.8363], ["O", 0.5583, 0.4209, 0.8129], ["O", 0.2716, 0.4033, 0.7061], ["O", 0.9854, 0.4579, 0.8664], ["O", 0.4856, 0.4477, 0.7537], ["O", 0.3238, 0.1371, 0.9608], ["Ti", 0.6675, 0.5678, 0.6787], ["Ti", 0.328, 0.8711, 0.714], ["O", 0.1936, 0.2014, 0.9127], ["Ti", 0.631, 0.502, 0.8468], ["Hf", 0.9965, 0.6496, 0.6728], ["Ti", 0.6481, 0.485, 0.9369], ["O", 0.132, 0.3276, 0.9593], ["O", 0.6697, 0.0481, 0.7949], ["Ti", 0.4499, 0.5237, 0.7238], ["O", 0.3702, 0.6864, 0.6422], ["O", 0.7336, 0.8997, 0.8361], ["Hf", 0.4206, 0.0544, 0.8729], ["O", 0.4994, 0.3833, 0.9146], ["O", 0.9979, 0.0191, 0.958], ["O", 0.0546, 0.7703, 0.8505], ["O", 0.6842, 0.6584, 0.9156], ["O", 0.5077, 0.4158, 0.6952], ["O", 0.5909, 0.0553, 0.8609], ["O", 0.3034, 0.8331, 0.8646], ["Ti", 0.8252, 0.4005, 0.8878], ["O", 0.5034, 0.5328, 0.8678], ["O", 0.7965, 0.1594, 0.96], ["Ti", 0.4626, 0.3231, 0.7818], ["Ti", 0.678, 0.8875, 0.7973], ["O", 0.9943, 0.498, 0.6447], ["Ti", 0.8536, 0.4143, 0.7228], ["Ti", 0.0583, 0.7396, 0.7524], ["O", 0.2413, 0.7548, 0.7513], ["Ti", 0.9994, 0.6721, 0.9395], ["O", 0.2865, 0.2301, 0.7956], ["O", 0.8319, 0.9413, 0.7068], ["O", 0.5014, 0.9528, 0.7393], ["O", 0.5115, 0.5074, 0.6457], ["O", 0.4936, 0.1107, 0.9151], ["O", 0.4959, 0.0157, 0.9616], ["Hf", 0.2278, 0.8187, 0.8221], ["O", 0.6938, 0.27, 0.7065], ["O", 0.4076, 0.0419, 0.6959], ["O", 0.9883, 0.2199, 0.6926], ["O", 0.5892, 0.8232, 0.8921], ["Hf", 0.8388, 0.8488, 0.9337], ["O", 0.3225, 0.6408, 0.9611], ["O", 0.7724, 0.6673, 0.8386], ["Ti", 0.8516, 0.0366, 0.6725], ["O", 0.531, 0.2133, 0.7704], ["O", 0.7581, 0.2311, 0.9057], ["O", 0.0402, 0.1382, 0.7497]]}, "structure_after_r2scan": {"lattice_angstrom": [[9.567, 5.524, 0.0], [-9.567, 5.524, 0.0], [0.0, 0.0, 46.254]], "sites_fractional": [["Ga", 0.9992, 0.503, 0.6049], ["Ga", 0.1618, 0.8309, 0.6078], ["Ga", 0.9962, 0.0013, 0.6085], ["Ga", 0.1667, 0.3359, 0.6052], ["Ga", 0.3338, 0.6671, 0.6039], ["Ga", 0.3301, 0.168, 0.6079], ["Ga", 0.5035, 0.5027, 0.6057], ["Ga", 0.67, 0.8377, 0.6056], ["Ga", 0.4979, 0.0023, 0.6039], ["Ga", 0.6606, 0.326, 0.6103], ["Ga", 0.8319, 0.6662, 0.6089], ["Ga", 0.8337, 0.1693, 0.6054], ["N", 0.1667, 0.6679, 0.5919], ["N", 0.3278, 0.0003, 0.5936], ["N", 0.1626, 0.1664, 0.5933], ["N", 0.3349, 0.4994, 0.592], ["N", 0.5024, 0.8365, 0.5913], ["N", 0.5, 0.3324, 0.5935], ["N", 0.669, 0.67, 0.5932], ["N", 0.8343, 0.0041, 0.5922], ["N", 0.6674, 0.1684, 0.5925], ["N", 0.827, 0.4966, 0.5942], ["N", 0.9956, 0.8345, 0.5939], ["N", 0.0007, 0.3361, 0.5921], ["Ga", 0.1666, 0.6673, 0.5501], ["Ga", 0.3315, 0.9999, 0.5509], ["Ga", 0.1658, 0.1659, 0.551], ["Ga", 0.3338, 0.4996, 0.55], ["Ga", 0.501, 0.834, 0.5498], ["Ga", 0.5005, 0.3327, 0.5512], ["Ga", 0.6677, 0.6673, 0.5507], ["Ga", 0.834, 0.0007, 0.5504], ["Ga", 0.6673, 0.168, 0.5504], ["Ga", 0.8311, 0.4991, 0.5514], ["Ga", 0.9989, 0.8335, 0.5514], ["Ga", 0.0003, 0.3338, 0.5501], ["N", 0.0, 0.5, 0.5366], ["N", 0.1667, 0.8333, 0.5366], ["N", 0.0, 0.0, 0.5366], ["N", 0.1667, 0.3333, 0.5366], ["N", 0.3333, 0.6667, 0.5366], ["N", 0.3333, 0.1667, 0.5366], ["N", 0.5, 0.5, 0.5366], ["N", 0.6667, 0.8333, 0.5366], ["N", 0.5, 0.0, 0.5366], ["N", 0.6667, 0.3333, 0.5366], ["N", 0.8333, 0.6667, 0.5366], ["N", 0.8333, 0.1667, 0.5366], ["Ga", 0.0, 0.5, 0.4943], ["Ga", 0.1667, 0.8333, 0.4943], ["Ga", 0.0, 0.0, 0.4943], ["Ga", 0.1667, 0.3333, 0.4943], ["Ga", 0.3333, 0.6667, 0.4943], ["Ga", 0.3333, 0.1667, 0.4943], ["Ga", 0.5, 0.5, 0.4943], ["Ga", 0.6667, 0.8333, 0.4943], ["Ga", 0.5, 0.0, 0.4943], ["Ga", 0.6667, 0.3333, 0.4943], ["Ga", 0.8333, 0.6667, 0.4943], ["Ga", 0.8333, 0.1667, 0.4943], ["N", 0.1667, 0.6667, 0.4805], ["N", 0.3333, 1.0, 0.4805], ["N", 0.1667, 0.1667, 0.4805], ["N", 0.3333, 0.5, 0.4805], ["N", 0.5, 0.8333, 0.4805], ["N", 0.5, 0.3333, 0.4805], ["N", 0.6667, 0.6667, 0.4805], ["N", 0.8333, 1.0, 0.4805], ["N", 0.6667, 0.1667, 0.4805], ["N", 0.8333, 0.5, 0.4805], ["N", 0.0, 0.8333, 0.4805], ["N", 1.0, 0.3333, 0.4805], ["Ga", 0.1667, 0.6667, 0.4382], ["Ga", 0.3333, 1.0, 0.4382], ["Ga", 0.1667, 0.1667, 0.4382], ["Ga", 0.3333, 0.5, 0.4382], ["Ga", 0.5, 0.8333, 0.4382], ["Ga", 0.5, 0.3333, 0.4382], ["Ga", 0.6667, 0.6667, 0.4382], ["Ga", 0.8333, 1.0, 0.4382], ["Ga", 0.6667, 0.1667, 0.4382], ["Ga", 0.8333, 0.5, 0.4382], ["Ga", 0.0, 0.8333, 0.4382], ["Ga", 1.0, 0.3333, 0.4382], ["N", 0.0, 0.5, 0.4243], ["N", 0.1667, 0.8333, 0.4243], ["N", 0.0, 0.0, 0.4243], ["N", 0.1667, 0.3333, 0.4243], ["N", 0.3333, 0.6667, 0.4243], ["N", 0.3333, 0.1667, 0.4243], ["N", 0.5, 0.5, 0.4243], ["N", 0.6667, 0.8333, 0.4243], ["N", 0.5, 0.0, 0.4243], ["N", 0.6667, 0.3333, 0.4243], ["N", 0.8333, 0.6667, 0.4243], ["N", 0.8333, 0.1667, 0.4243], ["Ga", 0.0, 0.5, 0.382], ["Ga", 0.1667, 0.8333, 0.382], ["Ga", 0.0, 0.0, 0.382], ["Ga", 0.1667, 0.3333, 0.382], ["Ga", 0.3333, 0.6667, 0.382], ["Ga", 0.3333, 0.1667, 0.382], ["Ga", 0.5, 0.5, 0.382], ["Ga", 0.6667, 0.8333, 0.382], ["Ga", 0.5, 0.0, 0.382], ["Ga", 0.6667, 0.3333, 0.382], ["Ga", 0.8333, 0.6667, 0.382], ["Ga", 0.8333, 0.1667, 0.382], ["N", 0.1667, 0.6667, 0.3682], ["N", 0.3333, 1.0, 0.3682], ["N", 0.1667, 0.1667, 0.3682], ["N", 0.3333, 0.5, 0.3682], ["N", 0.5, 0.8333, 0.3682], ["N", 0.5, 0.3333, 0.3682], ["N", 0.6667, 0.6667, 0.3682], ["N", 0.8333, 1.0, 0.3682], ["N", 0.6667, 0.1667, 0.3682], ["N", 0.8333, 0.5, 0.3682], ["N", 0.0, 0.8333, 0.3682], ["N", 1.0, 0.3333, 0.3682], ["H", 0.3333, 1.0, 0.3461], ["H", 0.1667, 0.1667, 0.3461], ["H", 0.3333, 0.5, 0.3461], ["H", 0.5, 0.8333, 0.3461], ["H", 0.6667, 0.6667, 0.3461], ["H", 0.6667, 0.1667, 0.3461], ["H", 0.8333, 0.5, 0.3461], ["H", 0.0, 0.8333, 0.3461], ["H", 1.0, 0.3333, 0.3461], ["Ga", 0.0025, 0.5002, 0.0], ["Ga", 0.1684, 0.8318, 0.9997], ["Ga", 0.0011, 0.0021, 0.999], ["Ga", 0.1652, 0.3316, 0.9991], ["Ga", 0.3351, 0.6649, 0.9995], ["Ga", 0.3339, 0.1634, 0.0003], ["Ga", 0.5048, 0.5004, 0.002], ["Ga", 0.6709, 0.8331, 0.999], ["Ga", 0.5007, 0.9981, 0.0017], ["Ga", 0.6656, 0.3316, 0.0003], ["Ga", 0.8336, 0.668, 0.0012], ["Ga", 0.8309, 0.1645, 0.9994], ["N", 0.1688, 0.6665, 0.0141], ["N", 0.3328, 0.9968, 0.0146], ["N", 0.168, 0.1669, 0.013], ["N", 0.334, 0.4962, 0.0134], ["N", 0.5028, 0.8311, 0.0132], ["N", 0.4992, 0.3289, 0.0143], ["N", 0.6699, 0.6689, 0.0152], ["N", 0.8358, 0.0017, 0.0137], ["N", 0.6667, 0.1668, 0.0144], ["N", 0.8338, 0.4993, 0.0132], ["N", 0.0031, 0.8364, 0.0133], ["N", 0.9988, 0.332, 0.0133], ["Ga", 0.1672, 0.667, 0.056], ["Ga", 0.3329, 0.9993, 0.0563], ["Ga", 0.1666, 0.1668, 0.0556], ["Ga", 0.333, 0.4992, 0.0558], ["Ga", 0.5006, 0.8326, 0.0557], ["Ga", 0.4999, 0.3323, 0.0563], ["Ga", 0.6675, 0.6677, 0.0566], ["Ga", 0.8337, 0.0002, 0.0557], ["Ga", 0.667, 0.167, 0.0563], ["Ga", 0.8335, 0.4998, 0.0559], ["Ga", 0.0009, 0.8345, 0.0558], ["Ga", 0.9996, 0.333, 0.0557], ["N", 0.0, 0.5, 0.07], ["N", 0.1667, 0.8333, 0.07], ["N", 0.0, 0.0, 0.07], ["N", 0.1667, 0.3333, 0.07], ["N", 0.3333, 0.6667, 0.07], ["N", 0.3333, 0.1667, 0.07], ["N", 0.5, 0.5, 0.07], ["N", 0.6667, 0.8333, 0.07], ["N", 0.5, 0.0, 0.07], ["N", 0.6667, 0.3333, 0.07], ["N", 0.8333, 0.6667, 0.07], ["N", 0.8333, 0.1667, 0.07], ["Ga", 0.0, 0.5, 0.1123], ["Ga", 0.1667, 0.8333, 0.1123], ["Ga", 0.0, 0.0, 0.1123], ["Ga", 0.1667, 0.3333, 0.1123], ["Ga", 0.3333, 0.6667, 0.1123], ["Ga", 0.3333, 0.1667, 0.1123], ["Ga", 0.5, 0.5, 0.1123], ["Ga", 0.6667, 0.8333, 0.1123], ["Ga", 0.5, 0.0, 0.1123], ["Ga", 0.6667, 0.3333, 0.1123], ["Ga", 0.8333, 0.6667, 0.1123], ["Ga", 0.8333, 0.1667, 0.1123], ["N", 0.1667, 0.6667, 0.1261], ["N", 0.3333, 1.0, 0.1261], ["N", 0.1667, 0.1667, 0.1261], ["N", 0.3333, 0.5, 0.1261], ["N", 0.5, 0.8333, 0.1261], ["N", 0.5, 0.3333, 0.1261], ["N", 0.6667, 0.6667, 0.1261], ["N", 0.8333, 1.0, 0.1261], ["N", 0.6667, 0.1667, 0.1261], ["N", 0.8333, 0.5, 0.1261], ["N", 0.0, 0.8333, 0.1261], ["N", 1.0, 0.3333, 0.1261], ["Ga", 0.1667, 0.6667, 0.1685], ["Ga", 0.3333, 1.0, 0.1685], ["Ga", 0.1667, 0.1667, 0.1685], ["Ga", 0.3333, 0.5, 0.1685], ["Ga", 0.5, 0.8333, 0.1685], ["Ga", 0.5, 0.3333, 0.1685], ["Ga", 0.6667, 0.6667, 0.1685], ["Ga", 0.8333, 1.0, 0.1685], ["Ga", 0.6667, 0.1667, 0.1685], ["Ga", 0.8333, 0.5, 0.1685], ["Ga", 0.0, 0.8333, 0.1685], ["Ga", 1.0, 0.3333, 0.1685], ["N", 0.0, 0.5, 0.1823], ["N", 0.1667, 0.8333, 0.1823], ["N", 0.0, 0.0, 0.1823], ["N", 0.1667, 0.3333, 0.1823], ["N", 0.3333, 0.6667, 0.1823], ["N", 0.3333, 0.1667, 0.1823], ["N", 0.5, 0.5, 0.1823], ["N", 0.6667, 0.8333, 0.1823], ["N", 0.5, 0.0, 0.1823], ["N", 0.6667, 0.3333, 0.1823], ["N", 0.8333, 0.6667, 0.1823], ["N", 0.8333, 0.1667, 0.1823], ["Ga", 0.0, 0.5, 0.2246], ["Ga", 0.1667, 0.8333, 0.2246], ["Ga", 0.0, 0.0, 0.2246], ["Ga", 0.1667, 0.3333, 0.2246], ["Ga", 0.3333, 0.6667, 0.2246], ["Ga", 0.3333, 0.1667, 0.2246], ["Ga", 0.5, 0.5, 0.2246], ["Ga", 0.6667, 0.8333, 0.2246], ["Ga", 0.5, 0.0, 0.2246], ["Ga", 0.6667, 0.3333, 0.2246], ["Ga", 0.8333, 0.6667, 0.2246], ["Ga", 0.8333, 0.1667, 0.2246], ["N", 0.1667, 0.6667, 0.2384], ["N", 0.3333, 1.0, 0.2384], ["N", 0.1667, 0.1667, 0.2384], ["N", 0.3333, 0.5, 0.2384], ["N", 0.5, 0.8333, 0.2384], ["N", 0.5, 0.3333, 0.2384], ["N", 0.6667, 0.6667, 0.2384], ["N", 0.8333, 1.0, 0.2384], ["N", 0.6667, 0.1667, 0.2384], ["N", 0.8333, 0.5, 0.2384], ["N", 0.0, 0.8333, 0.2384], ["N", 1.0, 0.3333, 0.2384], ["H", 0.3333, 1.0, 0.2605], ["H", 0.1667, 0.1667, 0.2605], ["H", 0.3333, 0.5, 0.2605], ["H", 0.5, 0.8333, 0.2605], ["H", 0.6667, 0.6667, 0.2605], ["H", 0.6667, 0.1667, 0.2605], ["H", 0.8333, 0.5, 0.2605], ["H", 0.0, 0.8333, 0.2605], ["H", 1.0, 0.3333, 0.2605], ["Ti", 0.1382, 0.7816, 0.8859], ["O", 0.8103, 0.5487, 0.6979], ["O", 0.9943, 0.7843, 0.9118], ["O", 0.4969, 0.9921, 0.6437], ["Hf", 0.7426, 0.9872, 0.8696], ["Ti", 0.3247, 0.6511, 0.7739], ["O", 0.2558, 0.9529, 0.9027], ["O", 0.6665, 0.3225, 0.9591], ["Ti", 0.5403, 0.0352, 0.7751], ["O", 0.1728, 0.3617, 0.6466], ["O", 0.0635, 0.0187, 0.8371], ["O", 0.2353, 0.6459, 0.8067], ["O", 0.4176, 0.7841, 0.6946], ["O", 0.0082, 0.8557, 0.7399], ["Hf", 0.1831, 0.5077, 0.935], ["O", 0.2209, 0.3157, 0.8581], ["O", 0.3132, 0.1907, 0.6467], ["O", 0.1384, 0.7634, 0.7053], ["O", 0.9638, 0.0095, 0.6478], ["Ti", 0.6653, 0.1708, 0.9406], ["O", 0.7052, 0.8298, 0.9608], ["O", 0.8815, 0.0109, 0.9083], ["O", 0.4595, 0.6691, 0.7392], ["O", 0.9247, 0.5631, 0.7496], ["O", 0.6953, 0.3865, 0.8641], ["O", 0.3869, 0.9223, 0.7933], ["O", 0.9128, 0.311, 0.7448], ["Hf", 0.6153, 0.8509, 0.7191], ["O", 0.1197, 0.7875, 0.6454], ["Hf", 0.0884, 0.3176, 0.7337], ["Ti", 0.0551, 0.3244, 0.8681], ["O", 0.8358, 0.5073, 0.9176], ["O", 0.8747, 0.8809, 0.7866], ["O", 0.5643, 0.5047, 0.9652], ["Ti", 0.3418, 0.0039, 0.9415], ["O", 0.0678, 0.7888, 0.7939], ["O", 0.8603, 0.1938, 0.646], ["Ti", 0.0405, 0.1652, 0.9308], ["O", 0.385, 0.2153, 0.8703], ["O", 0.3401, 0.5094, 0.9086], ["O", 0.049, 0.3195, 0.9082], ["O", 0.0251, 0.5223, 0.96], ["O", 0.7244, 0.9021, 0.7547], ["Ti", 0.504, 0.8431, 0.6578], ["Hf", 0.2533, 0.1665, 0.8328], ["Hf", 0.3449, 0.353, 0.667], ["O", 0.1758, 0.8298, 0.9589], ["O", 0.6295, 0.2767, 0.6494], ["Hf", 0.9354, 0.8277, 0.8226], ["O", 0.66, 0.008, 0.6864], ["O", 0.82, 0.6427, 0.6491], ["O", 0.9132, 0.1696, 0.8573], ["O", 0.865, 0.6832, 0.961], ["O", 0.0069, 0.4609, 0.697], ["O", 0.13, 0.6431, 0.9114], ["Ti", 0.5301, 0.6307, 0.8985], ["O", 0.2208, 0.4695, 0.7609], ["Ti", 0.9176, 0.9501, 0.7469], ["Ti", 0.01, 0.3436, 0.6644], ["Ti", 0.5883, 0.1446, 0.6785], ["O", 0.5116, 0.7362, 0.793], ["Ti", 0.3404, 0.3255, 0.8918], ["O", 0.6765, 0.8647, 0.6457], ["O", 0.6172, 0.6662, 0.701], ["O", 0.3205, 0.0275, 0.8349], ["O", 0.5036, 0.3627, 0.8173], ["O", 0.2753, 0.3971, 0.7066], ["O", 0.9901, 0.4482, 0.8658], ["O", 0.4882, 0.4364, 0.7548], ["O", 0.3277, 0.1321, 0.9608], ["Ti", 0.6702, 0.558, 0.6789], ["Ti", 0.3316, 0.8629, 0.7141], ["O", 0.194, 0.1898, 0.9133], ["Ti", 0.6265, 0.4814, 0.8443], ["Hf", 1.0, 0.6461, 0.6725], ["Ti", 0.6498, 0.4768, 0.9366], ["O", 0.134, 0.3228, 0.959], ["O", 0.6778, 0.0322, 0.7968], ["Ti", 0.4542, 0.5134, 0.7245], ["O", 0.3697, 0.6862, 0.6424], ["O", 0.7605, 0.8824, 0.8362], ["Hf", 0.4272, 0.04, 0.8729], ["O", 0.5007, 0.3815, 0.9145], ["O", 0.9986, 0.0138, 0.9581], ["O", 0.0548, 0.767, 0.8504], ["O", 0.6913, 0.6505, 0.9159], ["O", 0.5092, 0.4061, 0.6953], ["O", 0.5983, 0.0357, 0.8623], ["O", 0.3034, 0.8224, 0.8639], ["Ti", 0.8307, 0.397, 0.8874], ["O", 0.5136, 0.524, 0.8669], ["O", 0.7995, 0.1531, 0.96], ["Ti", 0.456, 0.2967, 0.7804], ["Ti", 0.6876, 0.874, 0.7969], ["O", 0.9971, 0.4942, 0.6451], ["Ti", 0.858, 0.4088, 0.7233], ["Ti", 0.0635, 0.7348, 0.7533], ["O", 0.2448, 0.7468, 0.751], ["Ti", 0.0029, 0.6654, 0.9394], ["O", 0.2771, 0.1891, 0.7897], ["O", 0.8351, 0.9343, 0.7062], ["O", 0.5087, 0.9428, 0.7399], ["O", 0.5096, 0.5026, 0.646], ["O", 0.4992, 0.1025, 0.9151], ["O", 0.4976, 0.0097, 0.9618], ["Hf", 0.2303, 0.8133, 0.8215], ["O", 0.6996, 0.2647, 0.7063], ["O", 0.4148, 0.036, 0.6967], ["O", 0.9887, 0.2132, 0.6924], ["O", 0.5987, 0.809, 0.8916], ["Hf", 0.8411, 0.8412, 0.9338], ["O", 0.3233, 0.6361, 0.9608], ["O", 0.7665, 0.6348, 0.8303], ["Ti", 0.8522, 0.0312, 0.6723], ["O", 0.5461, 0.2037, 0.7709], ["O", 0.764, 0.2323, 0.9063], ["O", 0.0423, 0.1342, 0.7483]]}, "definitions": "The barrier for holes is the channel's valence edge less the insulator's, and that for electrons is the insulator's conduction edge less the channel's. By our own rule, the glass's valence edge passes over one filled level for every 20 anions, which in oxides usually puts it 0.2 to 0.7 eV under the highest, and with nitrogen can put it further. Its conduction edge passes over up to as many empty levels that are spread over fewer than ten atoms.", "run_times": ["r²SCAN and HSE06 on the channel's crystal (4 atoms): 11 s on 16 vCPUs (Intel Xeon).", "melt, quench and vibrations of the glass with PET-MAD, 6 runs (102 atoms): 1,561 to 2,541 s each on 4 vCPUs (AMD EPYC).", "r²SCAN relaxation of the glass in the DFT code, 6 runs (102 atoms): 176 to 588 s each on 16 vCPUs (AMD EPYC).", "levels of the glass in the DFT code, once with HSE06 and twice with dielectric-dependent PBE0, 6 runs (102 atoms): 340 to 670 s each on 16 vCPUs (AMD EPYC).", "melt and quench of the insulator on the channel with PET-MAD, 10 runs (285 atoms): 932 to 2,369 s each on 16 vCPUs (AMD EPYC, Intel Xeon).", "r²SCAN relaxation of the stack in the DFT code, 10 runs (375 atoms): 422 to 1,216 s each on 16 vCPUs (AMD EPYC, Intel Xeon)."]}